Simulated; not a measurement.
{"formula": "Au2(Se2O5)(SeO3)2", "space_group": "C2/c", "property": "point defect", "of": {"defect": "interstitial Li"}, "method": {"name": "DD-RSH-CAM supercell at one k-point, with the atoms held where r²SCAN left them after a search in PBEsol, and corrected for its size", "program": "VASP 6.6.1, with our DFT code for the band gap and the permittivities, and pydefect 0.10.1 for the correction"}, "notes": ["Charges from +1 to −1 were calculated, in a supercell of 102 atoms whose images lie 12.0 Å apart. There, at one mean-value k-point, away from Γ, VASP relaxed seven defect structures with PBEsol, and then, with r²SCAN, the best at each charge that the defect held. A relaxation stops, often at its first step in the second functional, once it is predicted to gain under 4 meV more in the first or 8 meV in the second, and that gain is counted. One that runs out of steps may have up to 50 meV left. The size correction (after Kumagai and Oba) uses a static permittivity of 5.4 to 10.7 by axis.", "Only its likeliest places were calculated, so a lower one may have been missed. Only the nearest neighbours are listed, so longer bonds may be left out.", "The remaining notes are on the crystal's structure and ground state.", "In our tests on compounds of Rh, Ir, Pd, Pt or Au with oxygen or a halogen, the gap in r²SCAN was typically 30 to 50% narrower than HSE06's, which may itself be too wide."], "caution": "Some of these results are doubtful; see the notes after them.", "values": {"host_band_gap_eV": 4.22, "stable_charges": [1, 0], "further_charges_may_be_stable": true, "transition_levels": [{"charges": "+1/0", "above_valence_band_eV": 2.51, "below_conduction_band_eV": 1.72}]}, "structure": {"cell": {"a": 20.503, "b": 4.189, "c": 13.412, "beta": 115.25}, "sites": [["Au", "4a", 0, 0, 0], ["Au", "4c", 0.25, 0.25, 0], ["Se", "8f", 0.0757, 0.2509, 0.2486], ["Se", "8f", 0.1675, 0.2377, 0.5877], ["O", "4e", 0, 0.0173, 0.25], ["O", "8f", 0.0342, 0.3575, 0.1096], ["O", "8f", 0.0966, 0.0102, 0.499], ["O", "8f", 0.1285, 0.0451, 0.7537], ["O", "8f", 0.1772, 0.4122, 0.4777], ["O", "8f", 0.2337, 0.0501, 0.1243]], "relaxed_in": "r²SCAN", "starting_structure": "a measured one from the Crystallography Open Database"}, "ground_state": {"method": "r²SCAN", "program": "our DFT code", "energy_above_hull_meV_per_atom": 0, "magnetic_order": "none"}, "notes_on_the_results": {"notes": ["VASP then ran DD-RSH-CAM on three of the defect's structures and on the perfect cell, with the atoms held. Those are the states that were stable in r²SCAN or might become so, and the hybrid hasn't tested any other charge. The valence-band top is the perfect cell's highest level, moved by r²SCAN's step from its k-point to the true top, and the gap of 4.2 eV is DD-RSH-CAM's by our DFT code. These values leave out spin–orbit coupling, which widens the ground state's gap by 0.05 eV. DD-RSH-CAM's share of exact exchange falls from 100% at short range to 23% at long range, which is the inverse of the crystal's electronic permittivity, and is half way between at 0.4 Å. Where a band edge is made of d levels whose shell isn't full, DD-RSH-CAM's gap can be far too wide: by 1 to 3 eV in the monoxides from MnO to NiO (Liu et al., 2020, J. Phys.: Condens. Matter 32, 015502). In our tests it is 0.7 eV too wide in TiO₂, whose shell is empty, and in LiCoO₂, whose cobalt has no moment, it is 6.5 eV where HSE06 gives 4.2.", "As the Fermi level rises through the gap, the defect's charge goes from +1 to 0. (+1/0) lies 2.51 eV above the valence-band top and 1.72 eV below the conduction-band bottom. No negative state was found to be stable in the gap (but no starting structure put a second electron into the first one's distortion).", "Counting from the valence-band top, the study from r²SCAN's energies, in HSE06's gap of 3.0 eV, has (+1/0) at 1.87 eV. That puts (+1/0) 1.11 eV below HSE06's conduction-band bottom. That study's energy at a charge of 0 isn't plain r²SCAN's, whose self-interaction tends to spread a carrier. The trapped electron's energy is taken from its orbital, as calculated in the same structure without that carrier. Not all of that study's levels are settled.", "At a charge of +1, it has 4 O at 1.96 to 2.28 Å. At a charge of 0, with one unpaired electron and 58% of the atoms' spin on one Au, it has 3 O at 1.94 to 2.03 Å.", "At a charge of 0, DD-RSH-CAM leaves a force of 0.9 eV/Å, net of any in the perfect cell, on an atom, so that state might gain up to some tenths of an eV by relaxing. With self-interaction taken out, the study in r²SCAN traps an electron 1.11 eV from the conduction-band bottom, at a charge of 0. Methods can differ by half an eV or more on such a carrier, even on one structure."], "on_the_method": {"known_error": "This sort of defect wasn't checked systematically, but donors' levels deeper than 0.1 eV were 0.4 eV from measured ones on average, and anion vacancies' 0.2 eV."}}, "run_times": {"this_property": ["Our DFT code, r²SCAN DFPT permittivity and Born charges with their ground state (34 atoms, 40 k-points, further k-points of its own for the field's response): 57 s on 16 vCPUs (Intel Xeon).", "Our DFT code, RPA@r²SCAN dielectric matrix at one q-point with its ground state (34 atoms, 3 k-points, 2,173 empty bands, 100 eV screening cutoff): 3.0 min on 16 vCPUs (Intel Xeon).", "Our DFT code, DD-RSH-CAM single point (34 atoms, 24 k-points): 5.2 min on 32 vCPUs (Intel Xeon).", "Our DFT code, DD-RSH-CAM's screened stand-in single point with band energies (34 atoms, 24 k-points, bands at 3 k-points): 7.8 min on 32 vCPUs (Intel Xeon).", "Our DFT code, r²SCAN single point (34 atoms, 24 k-points): 18 s on 4 vCPUs (AMD EPYC).", "Our DFT code, HSE06 single point with band energies (34 atoms, 24 k-points, bands at 3 k-points): 4.2 min on 32 vCPUs (AMD EPYC).", "Our DFT code, r²SCAN single point with band energies (34 atoms, 48 k-points, bands at 4 k-points): 16 s on 16 vCPUs (AMD EPYC).", "Our DFT code, r²SCAN DFPT Γ-point phonons, permittivity and Born charges with their ground state (34 atoms, 40 k-points, further k-points of its own for the field's response): 3.6 min on 16 vCPUs (AMD EPYC).", "pydefect, finite-size charge corrections, 15 runs: 2 to 6 s each on 4 vCPUs, summing to 43 s.", "Its runs, timed or not, include those on the perfect crystal, and the semilocal search for the defect's structures."]}}